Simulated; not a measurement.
{"series": "Core levels of the products of the adsorption of AlMe3 on bare Al₂O₃", "what_changes": "its form and face", "about": "These values are gathered from the members' own records, and the series may have further members that aren't given here. A pair of members is compared in the methods that have both. The methods disagree on it if two put it in opposite orders, each by more than any stated margin, and it's otherwise too close to tell if one is within that margin. Signs are counted likewise. A percentage is null where the mean size is within the margin. Agreement between methods doesn't show that they're right.", "quantities": [{"quantity": "Al 2p3/2 binding energy from the clean face's vacuum level, in eV", "methods_and_checks": ["Plane-wave PAW DFT in VASP 6.6.1, as the difference of total energies with and without a core hole, corrected on a surface for the hole's periodic images. Each functional takes the same structure, which r²SCAN+rVV10 in our DFT code relaxed, mostly from a learned potential's proposal. Each element's binding energies are tied to one measured line, so the functionals' agreement on their size shows little, and it's their changes between members that test them. The runs have a frozen core, and on our test molecules r²SCAN's 2p shifts of Al, Si, P and S were on average 6 to 7% larger than all-electron PySCF's, by up to 0.6 eV, and some metals' were off by as large a share or more. A small shift whose initial- and final-state parts nearly cancel can be off by a larger one. A member with unlike atoms of an element gives the sort that its note names. Unless the quantity names an element, that atom can be of another element from one member to the next, as the one that binds comes first. Outside metals each face has its own zero, its vacuum level, so a change of binding energy between faces includes that of their potentials, and spectra wouldn't show it as it stands. Members can differ in their site and coverage, and their own records have the known errors."], "members": [{"member": "bare α-Al₂O₃(0001)", "note": "2p3/2 of Al in CH3Al, bonded to C, and to 3 O of the surface; its sort is unchecked against measurements", "r²SCAN": 78.87, "HSE06": 78.8, "PBEsol": 78.74}, {"member": "bare amorphous Al₂O₃", "note": "2p3/2 of Al in C2H6Al, bonded to 2 C, and to 2 O of the surface; its sort is unchecked against measurements", "r²SCAN": 80.04, "HSE06": 80.0, "PBEsol": 79.87}], "agreement": {"margin": 0.1, "all methods": {"on_each_member's_sign": {"agree": 2, "disagree": 0}, "on_each_pair's_order": {"agree": 1, "disagree": 0}}, "HSE06 against r²SCAN": {"on_each_member's_sign": {"agree": 2, "disagree": 0}, "on_each_pair's_order": {"agree": 1, "disagree": 0}, "mean_difference": -0.055, "mean_absolute_difference_as_percent_of_the_mean_size": 0.1, "mean_absolute_difference_in_changes_between_members_as_percent_of_their_mean_size": 2.6}, "PBEsol against r²SCAN": {"on_each_member's_sign": {"agree": 2, "disagree": 0}, "on_each_pair's_order": {"agree": 1, "disagree": 0}, "mean_difference": -0.15, "mean_absolute_difference_as_percent_of_the_mean_size": 0.2, "mean_absolute_difference_in_changes_between_members_as_percent_of_their_mean_size": 3.4}}}, {"quantity": "shift from free AlMe3's Al bonded to 3 C, in eV", "methods_and_checks": ["Plane-wave PAW DFT in VASP 6.6.1, as the difference of total energies with and without a core hole, corrected on a surface for the hole's periodic images. Each functional takes the same structure, which r²SCAN+rVV10 in our DFT code relaxed, mostly from a learned potential's proposal. Each element's binding energies are tied to one measured line, so the functionals' agreement on their size shows little, and it's their changes between members that test them. The runs have a frozen core, and on our test molecules r²SCAN's 2p shifts of Al, Si, P and S were on average 6 to 7% larger than all-electron PySCF's, by up to 0.6 eV, and some metals' were off by as large a share or more. A small shift whose initial- and final-state parts nearly cancel can be off by a larger one. A member with unlike atoms of an element gives the sort that its note names. Unless the quantity names an element, that atom can be of another element from one member to the next, as the one that binds comes first. Outside metals each face has its own zero, its vacuum level, so a change of binding energy between faces includes that of their potentials, and spectra wouldn't show it as it stands. Members can differ in their site and coverage, and their own records have the known errors."], "members": [{"member": "bare α-Al₂O₃(0001)", "note": "2p3/2 of Al in CH3Al, bonded to C, and to 3 O of the surface; counted from free AlMe3's Al bonded to 3 C; its sort is unchecked against measurements", "r²SCAN": -0.47, "HSE06": -0.5, "PBEsol": -0.58}, {"member": "bare amorphous Al₂O₃", "note": "2p3/2 of Al in C2H6Al, bonded to 2 C, and to 2 O of the surface; counted from free AlMe3's Al bonded to 3 C; its sort is unchecked against measurements", "r²SCAN": 0.7, "HSE06": 0.7, "PBEsol": 0.55}], "agreement": {"margin": 0.1, "all methods": {"on_each_member's_sign": {"agree": 2, "disagree": 0}, "on_each_pair's_order": {"agree": 1, "disagree": 0}}, "HSE06 against r²SCAN": {"on_each_member's_sign": {"agree": 2, "disagree": 0}, "on_each_pair's_order": {"agree": 1, "disagree": 0}, "mean_difference": -0.015, "mean_absolute_difference_as_percent_of_the_mean_size": 2.6, "mean_absolute_difference_in_changes_between_members_as_percent_of_their_mean_size": 2.6}, "PBEsol against r²SCAN": {"on_each_member's_sign": {"agree": 2, "disagree": 0}, "on_each_pair's_order": {"agree": 1, "disagree": 0}, "mean_difference": -0.13, "mean_absolute_difference_as_percent_of_the_mean_size": 22.2, "mean_absolute_difference_in_changes_between_members_as_percent_of_their_mean_size": 3.4}}}, {"quantity": "C 1s binding energy from the clean face's vacuum level, in eV", "methods_and_checks": ["Plane-wave PAW DFT in VASP 6.6.1, as the difference of total energies with and without a core hole, corrected on a surface for the hole's periodic images. Each functional takes the same structure, which r²SCAN+rVV10 in our DFT code relaxed, mostly from a learned potential's proposal. Each element's binding energies are tied to one measured line, so the functionals' agreement on their size shows little, and it's their changes between members that test them. The runs have a frozen core, and on our test molecules r²SCAN's 2p shifts of Al, Si, P and S were on average 6 to 7% larger than all-electron PySCF's, by up to 0.6 eV, and some metals' were off by as large a share or more. A small shift whose initial- and final-state parts nearly cancel can be off by a larger one. A member with unlike atoms of an element gives the sort that its note names. Unless the quantity names an element, that atom can be of another element from one member to the next, as the one that binds comes first. Outside metals each face has its own zero, its vacuum level, so a change of binding energy between faces includes that of their potentials, and spectra wouldn't show it as it stands. Members can differ in their site and coverage, and their own records have the known errors."], "members": [{"member": "bare α-Al₂O₃(0001)", "note": "1s of C in CH3, bonded to 3 H, and to Al of the surface; its sort is unchecked against measurements", "r²SCAN": 287.63, "HSE06": 287.65, "PBEsol": 287.79}, {"member": "bare amorphous Al₂O₃", "note": "1s of C in CH3, bonded to 3 H, and to Al of the surface; its sort is unchecked against measurements", "r²SCAN": 288.78, "HSE06": 288.83, "PBEsol": 288.87}], "agreement": {"margin": 0.1, "all methods": {"on_each_member's_sign": {"agree": 2, "disagree": 0}, "on_each_pair's_order": {"agree": 1, "disagree": 0}}, "HSE06 against r²SCAN": {"on_each_member's_sign": {"agree": 2, "disagree": 0}, "on_each_pair's_order": {"agree": 1, "disagree": 0}, "mean_difference": 0.035, "mean_absolute_difference_as_percent_of_the_mean_size": 0.0, "mean_absolute_difference_in_changes_between_members_as_percent_of_their_mean_size": 2.6}, "PBEsol against r²SCAN": {"on_each_member's_sign": {"agree": 2, "disagree": 0}, "on_each_pair's_order": {"agree": 1, "disagree": 0}, "mean_difference": 0.125, "mean_absolute_difference_as_percent_of_the_mean_size": 0.0, "mean_absolute_difference_in_changes_between_members_as_percent_of_their_mean_size": 6.1}}}, {"quantity": "shift from free AlMe3's C bonded to 3 H and Al, in eV", "methods_and_checks": ["Plane-wave PAW DFT in VASP 6.6.1, as the difference of total energies with and without a core hole, corrected on a surface for the hole's periodic images. Each functional takes the same structure, which r²SCAN+rVV10 in our DFT code relaxed, mostly from a learned potential's proposal. Each element's binding energies are tied to one measured line, so the functionals' agreement on their size shows little, and it's their changes between members that test them. The runs have a frozen core, and on our test molecules r²SCAN's 2p shifts of Al, Si, P and S were on average 6 to 7% larger than all-electron PySCF's, by up to 0.6 eV, and some metals' were off by as large a share or more. A small shift whose initial- and final-state parts nearly cancel can be off by a larger one. A member with unlike atoms of an element gives the sort that its note names. Unless the quantity names an element, that atom can be of another element from one member to the next, as the one that binds comes first. Outside metals each face has its own zero, its vacuum level, so a change of binding energy between faces includes that of their potentials, and spectra wouldn't show it as it stands. Members can differ in their site and coverage, and their own records have the known errors."], "members": [{"member": "bare α-Al₂O₃(0001)", "note": "1s of C in CH3, bonded to 3 H, and to Al of the surface; counted from free AlMe3's C bonded to 3 H and Al; its sort is unchecked against measurements", "r²SCAN": -1.83, "HSE06": -1.83, "PBEsol": -1.76}, {"member": "bare amorphous Al₂O₃", "note": "1s of C in CH3, bonded to 3 H, and to Al of the surface; counted from free AlMe3's C bonded to 3 H and Al; its sort is unchecked against measurements", "r²SCAN": -0.67, "HSE06": -0.65, "PBEsol": -0.67}], "agreement": {"margin": 0.1, "all methods": {"on_each_member's_sign": {"agree": 2, "disagree": 0}, "on_each_pair's_order": {"agree": 1, "disagree": 0}}, "HSE06 against r²SCAN": {"on_each_member's_sign": {"agree": 2, "disagree": 0}, "on_each_pair's_order": {"agree": 1, "disagree": 0}, "mean_difference": 0.01, "mean_absolute_difference_as_percent_of_the_mean_size": 0.8, "mean_absolute_difference_in_changes_between_members_as_percent_of_their_mean_size": 1.7}, "PBEsol against r²SCAN": {"on_each_member's_sign": {"agree": 2, "disagree": 0}, "on_each_pair's_order": {"agree": 1, "disagree": 0}, "mean_difference": 0.035, "mean_absolute_difference_as_percent_of_the_mean_size": 2.8, "mean_absolute_difference_in_changes_between_members_as_percent_of_their_mean_size": 6.0}}}, {"quantity": "shift from the substrate's own line, of a surface atom that the species has changed, in eV", "methods_and_checks": ["Plane-wave PAW DFT in VASP 6.6.1, as the difference of total energies with and without a core hole, corrected on a surface for the hole's periodic images. Each functional takes the same structure, which r²SCAN+rVV10 in our DFT code relaxed, mostly from a learned potential's proposal. Each element's binding energies are tied to one measured line, so the functionals' agreement on their size shows little, and it's their changes between members that test them. The runs have a frozen core, and on our test molecules r²SCAN's 2p shifts of Al, Si, P and S were on average 6 to 7% larger than all-electron PySCF's, by up to 0.6 eV, and some metals' were off by as large a share or more. A small shift whose initial- and final-state parts nearly cancel can be off by a larger one. A member with unlike atoms of an element gives the sort that its note names. Unless the quantity names an element, that atom can be of another element from one member to the next, as the one that binds comes first. Outside metals each face has its own zero, its vacuum level, so a change of binding energy between faces includes that of their potentials, and spectra wouldn't show it as it stands. Members can differ in their site and coverage, and their own records have the known errors."], "members": [{"member": "bare α-Al₂O₃(0001)", "note": "1s of surface O bonded to 3 Al, and to Al of the species; its sort is unchecked against measurements", "r²SCAN": 0.76, "HSE06": 0.77, "PBEsol": 0.72}, {"member": "bare amorphous Al₂O₃", "note": "1s of surface O bonded to 2 Al, and to Al of the species; its sort is unchecked against measurements", "r²SCAN": 0.42, "HSE06": 0.44, "PBEsol": 0.43}], "agreement": {"margin": 0.1, "all methods": {"on_each_member's_sign": {"agree": 2, "disagree": 0}, "on_each_pair's_order": {"agree": 1, "disagree": 0}}, "HSE06 against r²SCAN": {"on_each_member's_sign": {"agree": 2, "disagree": 0}, "on_each_pair's_order": {"agree": 1, "disagree": 0}, "mean_difference": 0.015, "mean_absolute_difference_as_percent_of_the_mean_size": 2.5, "mean_absolute_difference_in_changes_between_members_as_percent_of_their_mean_size": 2.9}, "PBEsol against r²SCAN": {"on_each_member's_sign": {"agree": 2, "disagree": 0}, "on_each_pair's_order": {"agree": 1, "disagree": 0}, "mean_difference": -0.015, "mean_absolute_difference_as_percent_of_the_mean_size": 4.2, "mean_absolute_difference_in_changes_between_members_as_percent_of_their_mean_size": 14.7}}}]}